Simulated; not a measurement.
{"formula": "Sc2Si2O7", "space_group": "C2/m", "property": "point defect", "of": {"defect": "interstitial Si"}, "method": {"name": "DD-RSH-CAM supercell at one k-point, with the atoms held where r²SCAN left them after a search in PBEsol, and corrected for its size", "program": "VASP 6.6.1, with our DFT code for the band gap and the permittivities, and pydefect 0.10.1 for the correction", "known_error": "This sort of defect wasn't checked systematically, but donors' levels deeper than 0.1 eV were 0.4 eV from measured ones on average, and anion vacancies' 0.2 eV."}, "notes": ["Charges from +4 to 0 were calculated, in a supercell of 88 atoms whose images lie 10.2 Å apart. There, at one mean-value k-point, away from Γ, VASP relaxed 19 defect structures with PBEsol, and then, with r²SCAN, the best at each charge that the defect held. A relaxation stops, often at its first step in the second functional, once it is predicted to gain under 4 meV more in the first or 8 meV in the second, and that gain is counted. One that runs out of steps may have up to 50 meV left. The size correction (after Kumagai and Oba) uses a static permittivity of 8.6 to 11.3 by axis.", "Each charge's spin was chosen in PBEsol, at a k-point that splits degenerate levels, so a higher one may be the true one. Only its likeliest places were calculated, so a lower one may have been missed. Only the nearest neighbours are listed, so longer bonds may be left out.", "In our tests on nine oxides of Zn, Cd or main-group metals, DD-RSH-CAM's gap was always wider than the measured one, by 0.7 eV on average. So this gap may be too wide, and levels may lie nearer one edge or both than is given.", "The remaining notes are on the crystal's structure and ground state.", "The gap in r²SCAN is typically 20 to 30% too narrow, by our tests."], "caution": "Some of these results are doubtful; see the notes after them.", "structure": {"cell": {"a": 6.514, "b": 8.5, "c": 4.688, "beta": 102.81}, "sites": [["Sc", "4g", 0, 0.3097, 0], ["Si", "4i", 0.2239, 0, 0.408], ["O", "2c", 0, 0, 0.5], ["O", "4i", 0.3939, 0, 0.7204], ["O", "8j", 0.2359, 0.1575, 0.2131]], "relaxed_in": "r²SCAN", "starting_structure": "a measured one from the Crystallography Open Database"}, "values": {"host_band_gap_eV": 8.71, "stable_charges": [4, 2, 1, 0], "further_charges_may_be_stable": true, "transition_levels": [{"charges": "+4/+2", "above_valence_band_eV": 4.43, "below_conduction_band_eV": 4.28}, {"charges": "+2/+1", "above_valence_band_eV": 5.57, "below_conduction_band_eV": 3.13}, {"charges": "+1/0", "above_valence_band_eV": 5.9, "below_conduction_band_eV": 2.81}]}, "ground_state": {"method": "r²SCAN", "program": "our DFT code", "energy_above_hull_meV_per_atom": 0, "magnetic_order": "none"}, "notes_on_the_results": {"notes": ["VASP then ran DD-RSH-CAM on five of the defect's structures and on the perfect cell, with the atoms held. Those are the states that were stable in r²SCAN or might become so, and the hybrid hasn't tested any other charge. The valence-band top is the perfect cell's highest level, moved by r²SCAN's step from its k-point to the true top, and the gap of 8.7 eV is DD-RSH-CAM's by our DFT code. DD-RSH-CAM's share of exact exchange falls from 100% at short range to 30% at long range, which is the inverse of the crystal's electronic permittivity, and is half way between at 0.3 Å.", "As the Fermi level rises through the gap, the defect's charge goes from +4 to +2, then +1, then 0. (+4/+2) lies 4.43 eV above the valence-band top and 4.28 eV below the conduction-band bottom. It takes more than one electron at once (negative U), and there the charge +3 lies 0.42 eV higher. (+2/+1) lies 5.57 eV above the valence-band top and 3.13 eV below the conduction-band bottom. (+1/0) lies 5.90 eV above the valence-band top and 2.81 eV below the conduction-band bottom. No negative state was found to be stable in the gap.", "Counting from the valence-band top, the study from r²SCAN's energies, in HSE06's gap of 6.4 eV, has (+4/+2) at 3.19 eV; (+2/+1) at 4.12 eV; (+1/0) at 4.42 eV. That puts (+4/+2) 3.20 eV, (+2/+1) 2.26 eV and (+1/0) 1.97 eV below HSE06's conduction-band bottom.", "At a charge of +2, it has 3 O at 1.75 to 1.82 Å, and 2 O atoms have moved 0.8 to 0.9 Å off their sites. At a charge of +1, with one unpaired electron and 67% of the atoms' spin on one Sc and one Si, it has 2 O at 1.77 to 1.81 Å, and one Sc atom has moved 0.8 Å away from it. At a charge of 0, it has 2 O at 1.84 to 1.89 Å, and 2 O atoms have moved 0.7 to 0.8 Å away from it. At a charge of +4, it has 5 O at 1.69 to 1.81 Å, and one Sc atom has moved 1.6 Å away from it.", "At a charge of +2, DD-RSH-CAM leaves a force of 0.8 eV/Å, net of any in the perfect cell, on an atom, so that state might gain up to some tenths of an eV by relaxing.", "No run was made at a negative charge, since the search stops where PBEsol shows no level of the defect's own for more electrons, so such a state isn't ruled out."]}, "run_times": {"this_property": ["Our DFT code, r²SCAN DFPT permittivity and Born charges with their ground state (11 atoms, 80 k-points, further k-points of its own for the field's response): 6 s on 16 vCPUs (AMD EPYC).", "Our DFT code, RPA@r²SCAN dielectric matrix at one q-point with its ground state (11 atoms, 5 k-points, 1,136 empty bands, 150 eV screening cutoff): 10 s on 16 vCPUs (AMD EPYC).", "Our DFT code, DD-RSH-CAM single point (11 atoms, 48 k-points): 16 s on 16 vCPUs (AMD EPYC).", "Our DFT code, DD-RSH-CAM's screened stand-in single point with band energies (11 atoms, 48 k-points, bands at 2 k-points): 38 s on 16 vCPUs (AMD EPYC).", "Our DFT code, r²SCAN single point (11 atoms, 80 k-points): 6 s on 4 vCPUs (AMD EPYC).", "Our DFT code, HSE06 single point with band energies (11 atoms, 48 k-points, bands at 2 k-points): 16 s on 16 vCPUs (AMD EPYC).", "Our DFT code, r²SCAN single point with band energies (11 atoms, 144 k-points, bands at 4 k-points): 8 s on 4 vCPUs (AMD EPYC).", "Our DFT code, r²SCAN DFPT Γ-point phonons, permittivity and Born charges with their ground state (11 atoms, 80 k-points, further k-points of its own for the field's response): 67 s on 16 vCPUs (Intel Xeon).", "pydefect, finite-size charge corrections, 22 runs: 2 to 4 s each on 4 vCPUs (AMD EPYC), summing to 62 s.", "Its runs, timed or not, include those on the perfect crystal, and the semilocal search for the defect's structures."]}}